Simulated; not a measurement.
{"material": "amorphous Sn₄₁Zn₄₀In₁₉ oxide", "family": "amorphous oxide semiconductors", "design": {"base": "Sn", "second": "Zn", "second_percent": 40, "third": "In", "third_percent": 19, "fourth": null, "fourth_percent": 0}, "nominal_atomic_percent": {"In": 7.58, "O": 60.08, "Sn": 16.37, "Zn": 15.97}, "method": "One cell of this glass, which learned potentials quenched from the melt and DFT then relaxed. One cell's values scatter about the glass's. Springs kept the hot anions from pairing. So fast a quench leaves more disorder than a real glass has, and the composition may really crystallise or unmix. VASP then calculated the cells in r²SCAN+rVV10 at one k-point, without spin. A cell counts as relaxed if no force is over 0.15 eV/Å. A learned potential proposes how the ions follow a strain or a field, and directions in which it slides are pinned. That can leave one cell's modulus a fifth too high. The moduli are Voigt's averages, an upper bound. Neighbours are counted within 1.32 times the cation's usual distance to its three nearest anions, and their means are over the cations. The mean bond length averages each kind of bond's median. The formation energy is from the elements' crystals and molecules, whose runs had their own cutoff and k-meshes, with no correction. The electrons' responses are plain r²SCAN's. The spectrum is of independent electrons on a finer mesh, with the empty bands raised by HSE06's shift. Tauc's line is fitted where α is 30,000 to 200,000 per cm, and no gap is given where it ends well below the cells' lowest transitions. The index is at 633 nm, from ε∞ in a finite field, with that spectrum's dispersion.", "check_against_measurements": {"summary": "Against measurements on dense films and bulk glasses of oxides and oxynitrides, this method's mean error, and its root-mean-square error in a change, were: density 1% low and 5% (45 cases); Young's modulus 18% low and 21% (29 cases); index 1% high and 3% (34 cases); dielectric constant κ 3% low and 37% (76 cases); Tauc gap 13% low and 23% (31 cases, and 1 with no value). Over amorphous materials of all sorts, they were 1% high and 2% for 50 bond lengths, and 1% high and 13% for 53 coordination numbers. No formation energy or thermal conductivity was compared.", "properties": {"density": {"bar": "met", "least_change_taken_as_resolved": "12%"}, "Young's modulus": {"bar": "missed, with an error in a change of 21% (23% among films), against a bar of 11% and 64% for predicting no change", "least_change_taken_as_resolved": "26%"}, "refractive index": {"bar": "missed, with an error in a change of 4.1% among films, against a bar of 3.5% and 19% for predicting no change", "least_change_taken_as_resolved": "7%"}, "dielectric constant κ": {"bar": "missed, with an error in a change of 37% (45% among films), against a bar of 15% and 90% for predicting no change", "least_change_taken_as_resolved": "57%"}, "mean bond length": {"bar": "missed, with an error in a change of 2.7% among films, against a bar of 2% and 22% for predicting no change", "least_change_taken_as_resolved": "4%"}, "mean coordination number": {"bar": "missed, with an error in a change of 13% (15% among films), against a bar of 10% and 69% for predicting no change", "least_change_taken_as_resolved": "17%"}}}, "atoms_in_the_cell": {"In": 8, "O": 60, "Sn": 16, "Zn": 16}, "density_g_per_cm3": 6.523, "youngs_modulus_gpa": 114.405, "mean_coordination": 5.4, "mean_bond_length_angstrom": 2.071, "formation_energy_ev_per_atom": -1.723, "bulk_modulus_gpa": 130.45, "shear_modulus_gpa": 42.252, "failures": [], "structure_from_the_learned_potential": {"cubic_cell_side_angstrom": 10.717, "positions_angstrom": {"In": [[5.673, 5.664, 0.488], [4.242, 8.399, 1.04], [7.111, 1.598, 9.34], [7.258, 9.092, 10.53], [1.383, 10.664, 2.471], [3.498, 2.82, 2.943], [10.659, 0.961, 5.304], [6.47, 4.956, 8.243]], "O": [[3.196, 10.42, 9.809], [1.82, 4.239, 2.856], [10.148, 3.701, 0.522], [7.169, 10.485, 3.936], [4.301, 9.411, 4.719], [7.073, 3.589, 0.304], [9.858, 6.467, 0.582], [8.479, 0.553, 7.984], [8.947, 4.515, 5.756], [10.199, 10.202, 3.537], [1.87, 0.459, 4.476], [6.02, 9.255, 1.904], [0.236, 10.66, 9.535], [9.396, 9.964, 6.036], [7.834, 2.095, 2.722], [8.059, 0.538, 0.295], [4.773, 3.841, 7.242], [3.234, 3.526, 5.069], [2.541, 6.091, 7.565], [9.624, 7.278, 6.356], [3.355, 0.999, 6.941], [0.561, 8.19, 8.492], [7.069, 5.99, 2.024], [4.986, 1.804, 9.386], [4.024, 6.406, 4.963], [1.447, 8.29, 5.561], [8.641, 8.439, 8.909], [5.937, 1.062, 6.824], [0.699, 9.278, 1.017], [10.343, 2.523, 8.975], [4.697, 1.509, 4.163], [4.83, 1.32, 1.616], [10.322, 1.182, 1.609], [9.334, 7.448, 3.576], [6.397, 7.226, 4.318], [2.077, 1.841, 1.718], [3.325, 9.866, 2.197], [5.733, 7.662, 10.477], [10.45, 5.276, 8.263], [0.537, 2.714, 6.559], [7.766, 5.735, 9.827], [10.578, 2.638, 4.019], [2.312, 2.483, 9.485], [4.754, 5.074, 9.497], [6.789, 9.097, 6.462], [2.14, 5.019, 10.632], [4.251, 6.507, 2.048], [8.606, 1.828, 5.582], [4.989, 4.087, 2.22], [3.917, 9.041, 7.254], [0.912, 5.654, 5.264], [1.385, 7.142, 2.621], [8.616, 8.97, 1.549], [2.745, 7.723, 10.461], [0.947, 10.646, 7.031], [6.216, 6.638, 7.101], [9.251, 4.552, 2.905], [7.671, 3.286, 8.086], [6.348, 4.027, 4.615], [6.246, 10.27, 9.204]], "Sn": [[5.245, 7.965, 5.857], [4.641, 2.329, 5.952], [10.371, 7.829, 1.901], [1.599, 9.218, 9.932], [5.518, 5.585, 3.535], [9.56, 3.51, 7.415], [8.613, 0.234, 2.362], [4.592, 0.019, 8.317], [8.535, 4.888, 0.939], [8.251, 3.325, 4.257], [5.076, 10.55, 3.113], [0.342, 3.059, 2.146], [0.724, 6.688, 7.034], [2.615, 9.973, 5.901], [9.914, 9.83, 8.021], [7.552, 0.161, 6.04]], "Zn": [[9.857, 1.351, 10.435], [7.375, 7.987, 2.853], [3.424, 1.386, 0.161], [0.852, 3.932, 9.797], [2.211, 6.916, 4.301], [10.198, 8.639, 4.889], [1.343, 1.582, 8.097], [7.891, 7.644, 7.163], [9.434, 6.66, 9.375], [3.565, 5.084, 6.325], [3.9, 3.4, 9.049], [3.055, 6.158, 9.397], [2.337, 5.773, 1.617], [6.255, 2.573, 1.663], [9.731, 5.863, 4.595], [1.25, 3.753, 5.006]]}}, "structure_relaxed_by_dft": {"cubic_cell_side_angstrom": 10.708, "positions_angstrom": {"In": [[5.636, 5.603, 0.533], [4.235, 8.371, 1.051], [7.1, 1.56, 9.292], [7.235, 9.041, 10.513], [1.387, 10.668, 2.464], [3.493, 2.825, 2.948], [10.647, 0.962, 5.292], [6.475, 4.957, 8.267]], "O": [[3.186, 10.412, 9.795], [1.807, 4.24, 2.865], [10.127, 3.718, 0.512], [7.161, 10.48, 3.916], [4.307, 9.421, 4.73], [7.027, 3.665, 0.325], [9.869, 6.482, 0.589], [8.473, 0.547, 7.963], [8.94, 4.512, 5.754], [10.192, 10.191, 3.516], [1.87, 0.469, 4.469], [6.013, 9.25, 1.89], [0.221, 10.632, 9.535], [9.396, 9.957, 6.021], [7.827, 2.098, 2.715], [8.037, 0.56, 0.282], [4.791, 3.839, 7.241], [3.234, 3.52, 5.069], [2.551, 6.093, 7.564], [9.62, 7.266, 6.361], [3.358, 1.005, 6.927], [0.561, 8.168, 8.485], [7.066, 6.014, 2.042], [4.989, 1.794, 9.38], [4.023, 6.403, 4.972], [1.448, 8.288, 5.556], [8.64, 8.439, 8.907], [5.941, 1.055, 6.825], [0.717, 9.275, 1.017], [10.34, 2.506, 8.956], [4.703, 1.506, 4.16], [4.816, 1.322, 1.615], [10.31, 1.187, 1.597], [9.311, 7.449, 3.574], [6.383, 7.24, 4.322], [2.072, 1.853, 1.716], [3.321, 9.849, 2.207], [5.722, 7.601, 10.492], [10.472, 5.255, 8.251], [0.534, 2.707, 6.54], [7.813, 5.744, 9.79], [10.549, 2.633, 4.004], [2.312, 2.48, 9.476], [4.744, 5.061, 9.498], [6.79, 9.084, 6.459], [2.138, 5.001, 10.634], [4.221, 6.497, 2.081], [8.586, 1.827, 5.571], [4.99, 4.084, 2.24], [3.904, 9.027, 7.254], [0.916, 5.652, 5.259], [1.369, 7.146, 2.631], [8.61, 8.976, 1.525], [2.746, 7.714, 10.451], [0.953, 10.635, 7.031], [6.209, 6.624, 7.101], [9.234, 4.561, 2.901], [7.67, 3.278, 8.098], [6.34, 4.019, 4.625], [6.233, 10.222, 9.189]], "Sn": [[5.236, 7.959, 5.868], [4.659, 2.333, 5.944], [10.357, 7.851, 1.91], [1.597, 9.206, 9.92], [5.515, 5.589, 3.558], [9.552, 3.507, 7.41], [8.602, 0.238, 2.337], [4.582, 0.011, 8.309], [8.528, 4.924, 0.931], [8.242, 3.327, 4.251], [5.072, 10.539, 3.109], [0.331, 3.066, 2.135], [0.737, 6.681, 7.024], [2.614, 9.97, 5.894], [9.904, 9.819, 8.011], [7.544, 0.151, 6.014]], "Zn": [[9.846, 1.348, 10.415], [7.373, 7.979, 2.848], [3.415, 1.391, 0.16], [0.842, 3.937, 9.777], [2.222, 6.908, 4.294], [10.193, 8.624, 4.884], [1.36, 1.587, 8.077], [7.884, 7.622, 7.168], [9.481, 6.674, 9.363], [3.565, 5.072, 6.332], [3.899, 3.393, 9.031], [3.061, 6.148, 9.396], [2.31, 5.775, 1.619], [6.254, 2.559, 1.642], [9.724, 5.861, 4.585], [1.247, 3.753, 4.991]]}}, "run_times": ["melt and quench on the learned potential PET-MAD-S 1.6 (with VASP's single points, to correct its pressure), 6 runs (98 to 103 atoms): 2,222 to 7,567 s each on 16 vCPUs (AMD EPYC, Intel Xeon).", "r²SCAN+rVV10 relaxation in VASP, 6 runs (98 to 103 atoms): 1,195 to 2,604 s each on 16 vCPUs (AMD EPYC).", "r²SCAN response to a field in VASP, 4 runs (98 to 103 atoms): 2,257 to 3,708 s each on 16 vCPUs (AMD EPYC).", "r²SCAN+rVV10 force constants in VASP, 4 runs (98 to 103 atoms): 2,145 to 3,085 s each on 16 vCPUs (AMD EPYC).", "r²SCAN+rVV10 elastic constants in VASP, 6 runs (98 to 103 atoms): 2,552 to 5,606 s each on 16 vCPUs (AMD EPYC, Intel Xeon).", "HSE06 levels in VASP, 4 runs (98 to 103 atoms): 274 to 499 s each on 16 vCPUs (AMD EPYC, Intel Xeon).", "r²SCAN optical spectrum in VASP, 4 runs (98 to 103 atoms): 1,575 to 2,849 s each on 16 vCPUs (AMD EPYC).", "r²SCAN response to a field in VASP (again, by damped steps, as the Born charges had missed their sum rule) (100 atoms): 7,442 s on 16 vCPUs (AMD EPYC)."]}